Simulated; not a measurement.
{"formula": "Ni2ScTe3", "space_group": "P2_1/m", "property": "relaxed structure and formation energy", "method": {"name": "r²SCAN+rVV10", "program": "dft", "known_error": "On layered crystals in our tests, it missed measured formation enthalpies by 0.08 eV per atom and volumes by 1.9% on average. Its competing phases and elements may have used any of our builds. Put on one zero, their energies agreed within 0.13 meV per atom in nine of ten, but about one magnetic run in fifty ended in another state."}, "notes": ["A learned potential took the relaxation's first steps, and DFT finished it. No distortion of lower symmetry was looked for, except any that an order of spins or orbitals brings, so the crystal may be unstable against one.", "The values with spin–orbit coupling rest on a further run, with no atom moved and the spins started along c. All the others leave it out.", "The hull is built from a list of measured and predicted phases of these elements, in the same method. Most of those were relaxed by a learned potential and then loosely by DFT, which in a few left the potential's cell as it was.", "In our tests the cohesive energies of 22 transition metals missed by 0.4 eV per atom on average, and a compound carries its elements' errors in proportion.", "The states at the Fermi level are averaged over about 0.1 eV.", "A label such as Ni1 counts that element's sites, in the structure's order.", "Our list of phases has no other structure of this formula, so none was compared.", "r²SCAN+rVV10 can give a metal moments that are too large, or that the real one lacks, and can choose the wrong order."], "values": {"formation_energy_eV_per_atom": -0.605, "energy_above_hull_meV_per_atom": 100, "cohesive_energy_eV_per_atom": 4.2, "band_gap_eV": 0.0, "states_at_fermi_level_per_eV_per_atom": 0.66, "unenhanced_sommerfeld_coefficient_mJ_per_K2_per_mol_of_atoms": 1.56, "density_g_per_cm3": 6.31, "volume_Å3_per_atom": 23.9, "magnetic_order": "antiferromagnetic", "kind_of_order_is_decided_in_this_method": true, "net_moment_μB_per_formula_unit": 0.0, "formation_energy_with_spin_orbit_eV_per_atom": -0.6, "band_gap_with_spin_orbit_eV": 0.0, "states_at_fermi_level_with_spin_orbit_per_eV_per_atom": 0.69, "dimensions_of_bonding": 2, "is_polar": false, "nearest_neighbours_Å": {"Ni–Te": 2.5, "Ni–Sc": 2.74}, "neighbours": {"Ni1": "4 Te (2 at 2.52, 1 at 2.55 and 1 at 2.61 Å), 2 Ni at 2.64 Å and 3 Sc (1 at 2.74 and 2 at 2.77 Å) [NiTe₄ tetrahedron, angles 103 to 117°]", "Ni2": "4 Te (1 at 2.50, 2 at 2.52 and 1 at 2.58 Å), 2 Ni at 2.77 Å and 2 Sc at 3.14 Å [NiTe₄ tetrahedron, angles 94 to 116°]", "Sc": "5 Ni (1 at 2.74, 2 at 2.77 and 2 at 3.14 Å) and 5 Te (2 at 2.83, 1 at 2.86 and 2 at 3.05 Å) [1 more Te at 3.43 Å]", "Te1": "3 Ni (1 at 2.50 and 2 at 2.52 Å) and 1 Sc at 2.86 Å", "Te2": "3 Ni (2 at 2.52 and 1 at 2.55 Å) and 2 Sc at 3.05 Å", "Te3": "2 Ni at 2.58 and 2.61 Å and 2 Sc at 2.83 Å"}, "shortest_distances_of_other_pairs_Å": {"Sc–Sc": 3.97}, "lowest_mixture_of_other_formulas": [{"formula": "Ni3Te2", "space_group": "R32", "share_of_atoms": 0.417, "formation_energy_eV_per_atom": -0.168, "structure_is_by_analogy": true}, {"formula": "Sc2Te3", "space_group": "Fddd", "share_of_atoms": 0.417, "formation_energy_eV_per_atom": -1.442, "structure_is_from": "the Materials Project"}, {"formula": "NiTe", "space_group": "R3m", "share_of_atoms": 0.167, "formation_energy_eV_per_atom": -0.208, "structure_is_by_analogy": true}], "energy_above_that_mixture_meV_per_atom": 100}, "structure": {"cell": {"a": 7.209, "b": 3.972, "c": 10.261, "beta": 102.54}, "sites": [["Ni", "2e", 0.0402, 0.25, 0.4259], ["Ni", "2e", 0.5827, 0.25, 0.0873], ["Sc", "2e", 0.2067, 0.25, 0.6929], ["Te", "2e", 0.5901, 0.25, 0.8448], ["Te", "2e", 0.7416, 0.25, 0.5214], ["Te", "2e", 0.9481, 0.25, 0.1659]], "relaxed_in": "r²SCAN+rVV10", "before_relaxation": {"source": "a calculated one from the Alexandria database", "space_group": "P2_1/m", "cell": {"a": 7.194, "b": 3.979, "c": 10.401, "beta": 102.28}, "sites": [["Ni", "2e", 0.0404, 0.25, 0.4267], ["Ni", "2e", 0.5895, 0.25, 0.0934], ["Sc", "2e", 0.2121, 0.25, 0.6921], ["Te", "2e", 0.5971, 0.25, 0.8532], ["Te", "2e", 0.7371, 0.25, 0.5228], ["Te", "2e", 0.9553, 0.25, 0.1704]]}}, "notes_on_the_results": {"notes": ["Through its 4 Te, Ni1 shares edges with 2 Ni and 3 Sc, and corners with 3 Ni (Ni–Te–Ni 104 to 110°) and 2 Sc. Through its 4 Te, Ni2 shares edges with 2 Ni and 2 Sc, and corners with 3 Ni (Ni–Te–Ni 104 to 110°) and 1 Sc. Through its 5 Te, Sc shares edges with 5 Ni and 2 Sc, and corners with 3 Ni.", "The strongest bonds, judged by their lengths, form layers, and the shortest contact between those is Te–Te at 3.71 Å.", "The formation energy is relative to ferromagnetic fcc Ni, hcp Sc (ferromagnetic in r²SCAN+rVV10, unlike the real metal; the moments lower that metal by about 40 meV per Sc atom) and trigonal Te.", "The Ni₃Te₂ in the mixture lies 9 meV per atom below a measured form, which is in space group P2_1/m (COD 1533591)."]}, "run_times": {"relaxation_and_ground_state": ["The learned potential PET-OMat, first guess at the structure, which DFT may not use (12 atoms): 12 s on 4 vCPUs (AMD EPYC).", "r²SCAN+rVV10 single point (12 atoms, 36 k-points, spin-polarised): 20 s on 4 vCPUs (AMD EPYC).", "r²SCAN+rVV10 single point, 20 runs (light settings): from 8 s (12 atoms, 120 k-points) to 2.4 min (24 atoms, 60 k-points, spin-polarised) on 16 vCPUs, summing to 12 min.", "r²SCAN+rVV10 relaxation, 5 runs (spin-polarised): from 49 s (12 atoms, 336 k-points, 4 steps) to 2.4 min (12 atoms, 140 k-points, 17 steps) on 16 vCPUs (AMD EPYC), summing to 7.0 min.", "r²SCAN+rVV10 single point, 11 runs (spin-polarised, light settings): from 36 s to 5.7 min (both of those: 24 atoms, 60 k-points) on 16 vCPUs, summing to 28 min.", "r²SCAN+rVV10 single point with band energies (24 atoms, 168 k-points, bands at 138 k-points, spin-polarised): 2.9 min on 16 vCPUs (AMD EPYC).", "r²SCAN+rVV10 single point with density of states (24 atoms, 42 k-points, 336-point k-mesh for the density of states, spin-polarised): 75 s on 16 vCPUs (AMD EPYC).", "r²SCAN+rVV10+SOC single point with density of states (24 atoms, 42 k-points, 336-point k-mesh for the density of states): 9.9 min on 16 vCPUs (Intel Xeon).", "Together these used 16 vCPU-hours."]}}